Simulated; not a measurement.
{"formula": "Cs2UI2Cl4", "space_group": "I4/mmm", "property": "magnetic ground state among collinear orders", "method": {"name": "r²SCAN+U (U = 1 eV on uranium)", "program": "dft", "known_error": "On oxides and halides of Ce and uranium we have tested it on only two measured magnets, which are too few to give its error."}, "notes": ["The moments are spins alone, and a site's is that within a sphere whose radius is about 0.4 of its atom's shortest bond.", "The values with spin–orbit coupling rest on a further run, with no atom moved and the spins started along c. All the others leave it out. A small change in an actinide's spin doesn't show that the coupling matters little.", "The moments on uranium are the spins alone, without the orbital moment, which opposes the spin and is usually as large or larger. The real moments on uranium, and their order, may be quite different, or they may vanish.", "In our tests on UO₂, CeO₂ and CeF₃, the gap in r²SCAN+U was about 1 to 3 eV too narrow (against the measured gaps in Chen and Kaltsoyannis, J. Phys. Chem. C 126, 11426, 2022; Lukens et al., Chemical Science, 2023; and Itoh et al., Journal of Luminescence, 2009).", "With spin–orbit coupling a gap in r²SCAN+U is usually too narrow, so it needn't be nearer the real one than the gap without."], "caution": "Some of these results are doubtful; see the notes after them.", "values": {"magnetic_order": "ferromagnetic", "kind_of_order_is_decided_in_this_method": false, "net_moment_μB_per_formula_unit": 2.0, "magnetisation_T": 0.065, "site_moments_μB": {"U": 1.86}, "with_spin_orbit": {"sizes_of_spin_moments_μB": {"U": 1.74}, "net_spin_moment_μB_per_formula_unit": 1.88}, "without_it_on_the_same_k_points": {"sizes_of_spin_moments_μB": {"U": 1.86}, "net_spin_moment_μB_per_formula_unit": 2.0}, "list_of_orders": [{"order": "parallel spins", "energy_meV_per_magnetic_atom": 0}, {"order": "spins opposed in half of the U–U pairs at 7.98 Å", "energy_meV_per_magnetic_atom": 0.1}, {"order": "spins opposed in all of the U–U pairs at 7.98 Å", "energy_meV_per_magnetic_atom": 0.2}, {"order": "no moments", "energy_meV_per_magnetic_atom": 1216}]}, "structure": {"cell": {"a": 7.993, "c": 11.275}, "sites": [["Cs", "4d", 0, 0.5, 0.25], ["U", "2a", 0, 0, 0], ["I", "4e", 0, 0, 0.2714], ["Cl", "8h", 0.2308, 0.2308, 0]], "relaxed_in": "r²SCAN+U (U = 1 eV on uranium)", "starting_structure": "a calculated one from the Alexandria database"}, "ground_state": {"method": "r²SCAN+U", "program": "dft", "energy_above_hull_meV_per_atom": 8}, "notes_on_the_results": {"notes": ["By their coarse meshes of k-points, the list's energies can be several meV off.", "The magnetic order is undecided, since the lowest states are too close to rank with confidence. One of them has opposed spins and no net moment, and the values are for another. The spins lie 8.0 Å or more apart and hardly couple, so they would be paramagnetic at all but the lowest temperatures.", "This is the lowest state found from four collinear starts. The list's distances and energies, per U, are from rougher runs with fewer k-points, on the structure relaxed from parallel spins. With the full k-points, and relaxed only where that promised a gain, the best other state lies 0.1 meV per U higher. In the rougher runs, an opposed order at +0.2 meV per U has a gap in r²SCAN+U that is 0.06 eV wider than parallel spins'.", "The electrons with a U may settle in several states, and this is the lowest that a search found in this cell. A run that starts from free atoms' orbitals, with high parallel spins, ends instead in a metal. That lies 60 meV per atom above the lowest state that a search of the orbitals finds, with both on a starting guess that a learned potential had relaxed and DFT hadn't."]}}